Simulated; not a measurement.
{"formula": "La3CSe2", "space_group": "C2/c", "property": "orbital make-up of the electronic states", "method": {"name": "r²SCAN+rVV10, with Löwdin's projections of the states", "program": "our DFT code", "known_error": "In our tests on 61 crystals, our DFT code and VASP agreed within 0.05 eV on a centre and 1 point on a share nine times in ten, but another choice of orbitals often changes a share by 10 to 60% of itself, and typically moves a centre by 0.1 eV, or by 0.3 for an early metal's d and 0.7 for a metal's p."}, "notes": ["Our DFT code projects the states on free atoms' orbitals, made orthogonal by Löwdin's method, and our own script averages over energy, so counts and shares are approximate.", "A shell's centre is the mean energy of the middle 80% of its filled states, over all its element's atoms, and its marks are the means around their 10% and 90% points. Its count includes its share of the bonds, so a formally empty shell has one too.", "Energies are from the Fermi level, and states are counted down to −12 eV, or −17 for La 5d, C 2p and Se 4p. A shell may have gaps between its marks, so its centre is a mean and needn't be a level. Weight in a distant band can pull a mark far out, and the centre too.", "Densities of states are of both spins, and are converged to about 5%, except beside narrow peaks and in dips. Those at the Fermi level are averaged over about 0.1 eV, so beside a steep edge they take in its tail.", "The rest of the states lies in shells that aren't named, such as most elements' outer s, or in no orbital, as between the atoms. Most metals' empty p shells aren't projected on, so their neighbours' counts and shares take in part of that weight.", "The d shell of La is wide enough to take in part of the neighbours' states, so its weight in the filled states and at the Fermi level can be too high.", "The f shell of La is empty in the free atom, so its count is mixed in from other states, and its weight in the filled states and at the Fermi level depends much on the projection.", "These states are calculated without spin–orbit coupling, which would split Se 4p."], "caution": "The crystal's structure or ground state is in some doubt; see the notes after the results.", "values": {"filled_shells": {"La 5d": {"electrons_per_atom": 1.9, "centre_eV": null, "lower_mark_eV": null, "upper_mark_eV": -0.6}, "La 4f": {"electrons_per_atom": 0.2, "centre_eV": -2.35, "lower_mark_eV": -4.9, "upper_mark_eV": -0.4}, "C 2p": {"electrons_per_atom": 3.1, "centre_eV": -1.62, "lower_mark_eV": -2.1, "upper_mark_eV": -1.2}, "Se 4p": {"electrons_per_atom": 4.5, "centre_eV": -4.08, "lower_mark_eV": -4.9, "upper_mark_eV": -3.2}}, "states_at_the_fermi_level_per_eV_per_atom": 0.34, "mean_states_per_eV_per_atom_in_ranges_from_the_fermi_level": {"−1.5 to 0 eV": 0.32, "−0.3 to 0 eV": 0.29, "0 to 0.3 eV": 0.41, "0 to 1.5 eV": 0.63}, "shares_at_the_fermi_level_percent": {"La 5d": 73, "La 4f": 11, "C 2p": 6, "Se 4p": 5, "the rest": 4}, "states_at_the_fermi_level_per_eV_per_atom_of_its_element": {"La 5d": 0.51, "La 4f": 0.076, "C 2p": 0.13, "Se 4p": 0.05}}, "structure": {"cell": {"a": 13.431, "b": 6.026, "c": 8.076, "beta": 107.44}, "sites": [["La", "4e", 0, 0.032, 0.25], ["La", "8f", 0.1397, 0.4996, 0.57], ["C", "4e", 0, 0.4538, 0.25], ["Se", "8f", 0.1748, 0.0006, 0.0874]], "relaxed_in": "r²SCAN+rVV10", "starting_structure": "a calculated one from the Alexandria database"}, "ground_state": {"method": "r²SCAN+rVV10", "program": "our DFT code", "energy_above_hull_meV_per_atom": 34, "magnetic_order": "none"}, "notes_on_the_results": {"notes": ["Part of La 5d lies far down, among the s bands, which pull its lower mark down to −8.9 eV, and can pull its centre too, which comes out at −3.08 eV, so neither is given as a value.", "Within 1.5 eV of the Fermi level the density of states, per eV and atom and averaged over about 0.1 eV, is highest (1.07) at the upper end of that range. Within 1.5 eV of the Fermi level it is lowest (0.038) at −0.85 eV.", "The remaining notes are on the crystal's structure and ground state.", "Another structure of this formula, one from Alexandria in space group Fddd, lies 29 meV per atom below the crystal."]}, "run_times": {"this_property": ["Our DFT code, r²SCAN+rVV10 single point with density of states (12 atoms, 245 k-points, 1,296-point k-mesh for the density of states): 39 s on 16 vCPUs (AMD EPYC)."]}}